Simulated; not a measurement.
{"formula": "Ti6AuSb2", "space_group": "P-62m", "property": "orbital make-up of the electronic states", "method": {"name": "r²SCAN, with Löwdin's projections of the states", "program": "our DFT code", "known_error": "In our tests on 61 crystals, our DFT code and VASP agreed within 0.05 eV on a centre and 1 point on a share nine times in ten, but another choice of orbitals often changes a share by 10 to 60% of itself, and typically moves a centre by 0.1 eV, or by 0.3 for an early metal's d and 0.7 for a metal's p."}, "notes": ["Our DFT code projects the states on free atoms' orbitals, made orthogonal by Löwdin's method, and our own script averages over energy, so counts and shares are approximate.", "A shell's centre is the mean energy of the middle 80% of its filled states, over all its element's atoms, and its marks are the means around their 10% and 90% points. Its count includes its share of the bonds, so a formally empty shell has one too.", "Energies are from the Fermi level, and states are counted down to −12 eV, or −17 for Ti 3d, Sb 5s and Sb 5p. A shell may have gaps between its marks, so its centre is a mean and needn't be a level. Weight in a distant band can pull a mark far out, and the centre too.", "Densities of states are of both spins, and are converged to about 5%, except beside narrow peaks and in dips. Those at the Fermi level are averaged over about 0.1 eV, so beside a steep edge they take in its tail.", "The rest of the states lies in shells that aren't named, such as most elements' outer s, or in no orbital, as between the atoms. Most metals' empty p shells aren't projected on, so their neighbours' counts and shares take in part of that weight.", "These states are calculated without spin–orbit coupling, which would split Au 5d and Sb 5p."], "values": {"filled_shells": {"Ti 3d": {"electrons_per_atom": 3.0, "centre_eV": -1.39, "lower_mark_eV": -4.8, "upper_mark_eV": -0.3}, "Au 5d": {"electrons_per_atom": 9.3, "centre_eV": -5.98, "lower_mark_eV": -6.3, "upper_mark_eV": -5.4}, "Sb 5s": {"electrons_per_atom": 1.5, "centre_eV": -10.46, "lower_mark_eV": -11.3, "upper_mark_eV": -7.7}, "Sb 5p": {"electrons_per_atom": 3.8, "centre_eV": -3.85, "lower_mark_eV": -5.4, "upper_mark_eV": -1.8}}, "states_at_the_fermi_level_per_eV_per_atom": 0.74, "mean_states_per_eV_per_atom_in_ranges_from_the_fermi_level": {"−1.5 to 0 eV": 1.08, "−0.3 to 0 eV": 0.83, "0 to 0.3 eV": 0.65, "0 to 1.5 eV": 1.04}, "shares_at_the_fermi_level_percent": {"Ti 3d": 91, "Au 5d": 2, "Sb 5p": 1, "the rest": 6}, "states_at_the_fermi_level_per_eV_per_atom_of_its_element": {"Ti 3d": 1.01, "Au 5d": 0.11, "Sb 5s": 0.004, "Sb 5p": 0.047}}, "structure": {"cell": {"a": 7.322, "c": 3.56}, "sites": [["Ti", "3f", 0.4042, 0, 0], ["Ti", "3g", 0.744, 0, 0.5], ["Au", "1a", 0, 0, 0], ["Sb", "2d", "1/3", "2/3", 0.5]], "relaxed_in": "r²SCAN", "starting_structure": "a calculated one from the Open Quantum Materials Database"}, "ground_state": {"method": "r²SCAN", "program": "our DFT code", "energy_above_hull_meV_per_atom": 56, "magnetic_order": "none"}, "notes_on_the_results": {"notes": ["Within 1.5 eV of the Fermi level the density of states, per eV and atom and averaged over about 0.1 eV, is highest (1.75) at −0.65 eV. It stays above half of that from −1.03 to −0.38 eV. Within 1.5 eV of the Fermi level it is lowest (0.46) at −1.15 eV."]}, "run_times": {"this_property": ["Our DFT code, r²SCAN single point with density of states (9 atoms, 360 k-points, 2,178-point k-mesh for the density of states): 24 s on 16 vCPUs (AMD EPYC)."]}}